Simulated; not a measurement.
{"formula": "Cu4PbP10", "space_group": "R3m", "property": "relaxed structure and formation energy", "method": {"name": "r²SCAN", "program": "dft", "known_error": "On compounds other than oxides and halides in our tests, it missed measured formation enthalpies by 0.06 eV per atom and volumes by 1.6% on average. Its competing phases and elements may have used any of our builds. Put on one zero, their energies agreed within 0.13 meV per atom in nine of ten, but about one magnetic run in fifty ended in another state."}, "notes": ["A learned potential took the relaxation's first steps, and DFT finished it. No distortion of lower symmetry was looked for, except any that an order of spins or orbitals brings, so the crystal may be unstable against one.", "The values with spin–orbit coupling rest on a further run, with no atom moved. All the others leave it out.", "The hull is built from a list of measured and predicted phases of these elements, in the same method. Most of those were relaxed by a learned potential and then loosely by DFT, which in a few left the potential's cell as it was.", "In our tests the cohesive energies of 22 transition metals missed by 0.4 eV per atom on average, and a compound carries its elements' errors in proportion.", "Without spin–orbit coupling, which lowers free atoms of Tl, Pb, Bi and Po, the cohesive energy is too high.", "A label such as Cu1 counts that element's sites, in the structure's order.", "The formation energy is relative to fcc Cu, fcc Pb and black P (measured enthalpies usually start from red P or else from white P, which lies higher).", "Our list of phases has no other structure of this formula, so none was compared."], "caution": "Some of these results are doubtful; see the notes after them.", "structure": {"cell": {"a": 7.345, "c": 17.881}, "sites": [["Cu", "3a", 0, 0, 0], ["Cu", "9b", 0.1466, 0.8534, 0.2115], ["Pb", "3a", 0, 0, 0.4371], ["P", "3a", 0, 0, 0.8729], ["P", "9b", 0.1615, 0.8385, 0.8307], ["P", "9b", 0.1638, 0.8362, 0.7082], ["P", "9b", 0.171, 0.829, 0.3343]], "relaxed_in": "r²SCAN", "before_relaxation": {"source": "a guess, made by putting other elements into another crystal's structure, and relaxing or resizing it with learned potentials", "space_group": "R3m", "cell": {"a": 7.367, "c": 17.882}, "sites": [["Cu", "3a", 0, 0, 0], ["Cu", "9b", 0.1415, 0.8585, 0.2132], ["Pb", "3a", 0, 0, 0.4408], ["P", "3a", 0, 0, 0.8727], ["P", "9b", 0.1606, 0.8394, 0.83], ["P", "9b", 0.163, 0.837, 0.708], ["P", "9b", 0.1711, 0.8289, 0.3357]]}}, "values": {"formation_energy_eV_per_atom": -0.183, "energy_above_hull_meV_per_atom": 0, "cohesive_energy_eV_per_atom": 3.67, "band_gap_eV": 0.6, "gap_is_direct": false, "least_direct_gap_eV": 1.14, "density_g_per_cm3": 4.6, "volume_Å3_per_atom": 18.57, "magnetic_order": "none", "formation_energy_with_spin_orbit_eV_per_atom": -0.174, "band_gap_with_spin_orbit_eV": 0.55, "least_direct_gap_with_spin_orbit_eV": 1.1, "dimensions_of_bonding": 3, "is_polar": true, "nearest_neighbours_Å": {"P–P": 2.19, "Cu–P": 2.21, "Pb–P": 2.85}, "neighbours": {"Cu1": "4 P (1 at 2.27 and 3 at 2.28 Å) [CuP₄ tetrahedron]", "Cu2": "3 P (2 at 2.21 and 1 at 2.22 Å) and 1 Pb at 3.06 Å [CuP₃, with angles of 115 and 118°]", "Pb": "3 P at 2.85 Å and 3 Cu at 3.06 Å", "P1 and P3": "3 P at 2.19 to 2.20 Å and 1 Cu at 2.27 to 2.28 Å", "P2": "2 P at 2.19 Å and 2 Cu at 2.21 Å", "P4": "2 P at 2.20 Å, 1 Cu at 2.22 Å and 1 Pb at 2.85 Å"}, "shortest_distances_of_other_pairs_Å": {"Cu–Cu": 3.23}, "lowest_mixture_of_other_formulas": [{"formula": "CuP2", "space_group": "P2_1/c", "share_of_atoms": 0.533, "formation_energy_eV_per_atom": -0.169, "structure_is_from": "the Materials Project"}, {"formula": "Cu2P7", "space_group": "C2/m", "share_of_atoms": 0.4, "formation_energy_eV_per_atom": -0.154, "structure_is_from": "the Materials Project"}, {"formula": "Pb", "share_of_atoms": 0.067}], "energy_above_that_mixture_meV_per_atom": -31}, "notes_on_the_results": {"notes": ["With a gap as narrow as this crystal's, r²SCAN can put the wrong valley lowest, as it does in Ge.", "Through its 4 P, Cu1 shares no corner. Through its 3 P, Cu2 shares corners with 2 Cu (Cu–P–Cu 94°) and 1 Pb. Through its 3 P, Pb shares corners with 3 Cu.", "The relaxed crystal is itself among the listed phases, one built by analogy with a form of Cu₄SnP₁₀.", "No moments survive from a start with parallel spins.", "The band gap is indirect, from Γ to the zone-boundary point k = (0, 0, 1.5). The least direct gap lies at the zone-boundary point k = (0.5, 0, 0.5). Here k is in the reciprocal axes of the conventional cell.", "At its size, the gap in r²SCAN is typically 20 to 40% too narrow, by our tests, and can be under half the real one."]}, "run_times": {"relaxation_and_ground_state": ["The learned potential PET-MAD, first guess at the structure, which DFT may not use (15 atoms): 12 s on 4 vCPUs (AMD EPYC).", "r²SCAN single point, 4 runs (15 atoms): from 14 s (50 k-points) to 32 s (6×6×6 k-mesh) on 4 vCPUs (Intel Xeon), summing to 92 s.", "r²SCAN relaxation (15 atoms, 4×4×4 k-mesh, 6 steps): 32 s on 4 vCPUs (Intel Xeon).", "r²SCAN single point with band energies (15 atoms, 108 k-points, bands at 61 k-points): 13 s on 16 vCPUs (Intel Xeon).", "r²SCAN single point with band energies (15 atoms, 108 k-points, bands at 37 k-points): 37 s on 4 vCPUs (Intel Xeon).", "r²SCAN+SOC single point with band energies (15 atoms, 50 k-points, bands at 8 k-points): 27 s on 16 vCPUs (Intel Xeon).", "Together these used 22 vCPU-minutes."]}}